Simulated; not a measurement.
{"formula": "Mg6Pd5Zn", "space_group": "Immm", "property": "plasma frequency and Fermi velocity", "method": {"name": "r²SCAN", "program": "The DFT code and BoltzTraP2 26.3.1", "known_error": "In our tests on 28 metals, its plasma frequencies missed the measured ones by 13% in the median and were mostly too high, most of all in the magnets Fe and FeSn, at 1.7 and 2.6 times the measured."}, "notes": ["BoltzTraP2 interpolated the bands from 3306 irreducible k-points. The sums over the Fermi surface are at 300 K, without spin–orbit coupling. The plasma frequency is Drude's, unscreened. All electrons are taken to have one mean free path λ, which isn't calculated. Correlations that make electrons heavier are left out."], "values": {"plasma_frequency_eV": 6.44, "rms_fermi_velocity_1e5_m_per_s": 8.76, "resistivity_times_mean_free_path_1e-16_ohm_m2": 11.1, "lowest_plasma_frequency_eV": 6.07, "highest_plasma_frequency_eV": 7.04, "resistivity_times_mean_free_path_along_best_axis_1e-16_ohm_m2": 9.75, "resistivity_times_mean_free_path_along_worst_axis_1e-16_ohm_m2": 12.6}, "structure": {"cell": {"a": 4.519, "b": 6.222, "c": 13.608}, "sites": [["Mg", "4g", 0, 0.2435, 0], ["Mg", "8l", 0, 0.2533, 0.3299], ["Pd", "2b", 0, 0.5, 0.5], ["Pd", "4i", 0, 0, 0.1653], ["Pd", "4j", 0.5, 0, 0.3368], ["Zn", "2c", 0.5, 0.5, 0]], "relaxed_in": "r²SCAN", "starting_structure": "a calculated one from the Alexandria database"}, "ground_state": {"method": "r²SCAN", "program": "dft", "energy_above_hull_meV_per_atom": 17, "magnetic_order": "none"}, "notes_on_the_results": {"notes": ["The plasma frequency is 7.04 eV along a, 6.16 along c and 6.07 along b, with a root mean square of 6.44. On their own k-mesh, these sums have 0.33 states per eV and atom at the Fermi level.", "The resistivity times λ is 9.75 × 10⁻¹⁶ Ω m² along a, 11.2 along b and 12.6 along c, with a harmonic mean of 11.1."]}, "run_times": {"this_property": ["r²SCAN single point with band energies, 12 runs (12 atoms, 240 k-points): from 8 s (bands at 77 k-points) to 46 s (bands at 320 k-points) on 16 vCPUs, summing to 4.5 min.", "BoltzTraP2, band interpolation and Boltzmann transport, 4 runs (12 atoms, 7 bands): from 15 s (77 irreducible k-points) to 21 s (1,178 irreducible k-points) on 4 vCPUs (AMD EPYC), summing to 71 s.", "BoltzTraP2, band interpolation and Boltzmann transport (12 atoms, 7 bands, 3,306 irreducible k-points): 1.9 min on 32 vCPUs (AMD EPYC).", "Together these used 2.3 vCPU-hours."]}}